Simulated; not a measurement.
{"formula": "TlAuI6", "space_group": "P-1", "property": "refractive index and optical absorption", "method": {"name": "r²SCAN+rVV10 by independent particles, moved to HSE06's gap, without excitons, local fields, phonons or spin–orbit coupling", "program": "dft", "known_error": "In our tests on 54 crystals with direct gaps over 1.2 eV, it missed the refractive index measured below the gap by 3% on average, while Abbe numbers were about a quarter too high, and absorption near the edge was often only half the measured."}, "notes": ["The onsets share the error of HSE06's gap. In our one test on a compound with trivalent Cu, Ag or Au, the mixed-valent AgO, HSE06's gap was a few tenths of an eV narrower than the measured one, though it often overstates other metals' gaps between d levels.", "In our tests on five halides of Tl or Pb, HSE06's gap with the coupling was 0.4 to 1.0 eV narrower than the measured one.", "Coordinates of k are in the reciprocal axes of the conventional cell."], "caution": "Some of these results are doubtful; see the notes after them.", "values": {"refractive_index_at_long_wavelengths": 2.89, "electronic_permittivity": 8.33, "refractive_index_at_589_nm": 3.61, "refractive_index_at_589_nm_by_polarisation": {"at 19° from c": 2.86, "at 46° from a": 3.45, "at 37° from b": 4.44}, "birefringence_at_long_wavelengths": 0.651, "birefringence_at_589_nm": 1.589, "abbe_number": null, "onset_of_direct_absorption_at_1_per_μm_eV": 1.61, "onset_above_band_gap_eV": 0.39, "onset_of_direct_absorption_at_10_per_μm_eV": 1.72, "direct_absorption_at_589_nm_per_μm": 20, "efficiency_of_an_ideal_solar_cell_0.5_μm_thick_by_direct_absorption_percent": 22.4}, "structure": {"cell": {"a": 4.772, "b": 8.829, "c": 7.876, "alpha": 91.54, "beta": 105.73, "gamma": 92.76}, "sites": [["Tl", "1a", 0, 0, 0], ["Au", "1e", 0.5, 0.5, 0], ["I", "2i", 0.2139, 0.112, 0.5906], ["I", "2i", 0.2595, 0.6294, 0.2311], ["I", "2i", 0.4156, 0.7444, 0.8093]], "relaxed_in": "r²SCAN+rVV10", "starting_structure": "a guess, made by putting other elements into another crystal's structure, and relaxing or resizing it with learned potentials"}, "ground_state": {"method": "r²SCAN+rVV10", "program": "dft", "energy_above_hull_meV_per_atom": 14, "magnetic_order": "none"}, "notes_on_the_results": {"notes": ["Every transition is moved up by 0.53 eV, which makes the least direct gap 1.40 eV, as in HSE06. The band gap in HSE06 is 1.22 eV, and without phonons nothing is absorbed between the two.", "The transition across r²SCAN+rVV10's least direct gap, at the zone-boundary point k = (0, 0.5, −0.5), is forbidden or nearly so: its Kane energy 2|p|²/m is under 0.01 eV. The first transition at that point whose mean Kane energy is 1 eV or more lies 0.59 eV higher.", "Some polarisation reaches 1 per μm at 1.54 eV, and at 1.76 eV all of them do, a spread of 0.22 eV. The first polarisation lies at 43° from c and the last at 34° from a, 85° apart.", "Up to 8 eV, the mean ε₂, smoothed by 0.1 eV, has peaks of 17 at 2.8 eV and 7.3 at 5.5 eV.", "Light of 589 nm lies above the direct gap, so the index there is the real part of a complex one, which we haven't tested and which can change fast with the wavelength. The mean index rises by 0.1865 from 656 to 486 nm, for an Abbe number of 14.0, which doesn't count, since the crystal absorbs at or near those wavelengths.", "Sunlight (AM1.5G) offers 39.0 mA/cm² above the band gap of 1.22 eV, of which a film 500 nm thick on a mirror, with no reflection at its front, absorbs 26.6 by direct transitions. With only the radiative loss of a perfect absorber with that gap, a film's efficiency would be 22.4%.", "Local fields, which are strong in a molecule or a molecular ion, would lower the index most along its bonds, and can halve the birefringence. If p, d or f levels of Tl, Au and I form a band edge, spin–orbit coupling mixes them, which can brighten a weak or forbidden transition, though not one that parity forbids, and can shrink the spread between polarisations.", "Spin–orbit coupling, which is left out, narrows the least direct gap by 0.10 eV, and may move the onsets by as much.", "In hindsight, the test on AgO probably shows no error of HSE06's.", "The remaining notes are on the crystal's structure and ground state.", "Learned potentials relaxed some other structures of this formula and put them higher, and DFT didn't calculate them, so one may still be lower.", "In our tests on compounds of Rh, Ir, Pd, Pt or Au with oxygen or a halogen, so narrow a gap in r²SCAN+rVV10 was typically 45 to 65% narrower than HSE06's, which may itself be too wide."]}, "run_times": {"this_property": ["HSE06 single point with band energies (8 atoms, 48 k-points, bands at 3 k-points): 32 s on 32 vCPUs (Intel Xeon).", "r²SCAN+rVV10 single point with independent-particle optics (8 atoms, 108 k-points, 121 bands, k·p interpolation between the k-points): 50 s on 16 vCPUs (Intel Xeon).", "r²SCAN+rVV10 single point with independent-particle optics (8 atoms, 108 k-points, 1 k-point for the optics, 15 empty bands): 27 s on 16 vCPUs (Intel Xeon).", "Together these used 38 vCPU-minutes."]}}